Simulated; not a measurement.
{"formula": "V3Mn4Co", "space_group": "P4/mmm", "property": "plasma frequency and Fermi velocity", "method": {"name": "r²SCAN", "program": "The DFT code and BoltzTraP2 26.3.1", "known_error": "In our tests on 28 metals, its plasma frequencies missed the measured ones by 13% in the median and were mostly too high, most of all in the magnets Fe and FeSn, at 1.7 and 2.6 times the measured."}, "notes": ["BoltzTraP2 interpolated the bands from 507 irreducible k-points. The sums over the Fermi surface are at 300 K, without spin–orbit coupling. The plasma frequency is Drude's, unscreened. All electrons are taken to have one mean free path λ, which isn't calculated. Correlations that make electrons heavier are left out.", "These are the figures of the magnetic order that is given, and can change much with that order.", "The remaining notes are on the crystal's structure and ground state.", "r²SCAN puts the magnetic metals Cr, Fe and Co too low in energy beside many of their compounds, so one that has been made can seem unstable, most of all where that element is among its competing phases.", "r²SCAN can give a metal moments that are too large, or that the real one lacks, and can choose the wrong order.", "r²SCAN's large moments on V made several metals' volumes over 5% too large in our tests."], "values": {"plasma_frequency_eV": 3.33, "rms_fermi_velocity_1e5_m_per_s": 3.26, "resistivity_times_mean_free_path_1e-16_ohm_m2": 16.9, "lowest_plasma_frequency_eV": 3.23, "highest_plasma_frequency_eV": 3.37, "resistivity_times_mean_free_path_along_best_axis_1e-16_ohm_m2": 15.9, "resistivity_times_mean_free_path_along_worst_axis_1e-16_ohm_m2": 19.3, "spin_polarisation_of_current_percent": -8}, "structure": {"cell": {"a": 2.951, "c": 11.69}, "sites": [["V", "1a", 0, 0, 0], ["V", "2g", 0, 0, 0.2531], ["Mn", "2h", 0.5, 0.5, 0.1272], ["Mn", "2h", 0.5, 0.5, 0.3821], ["Co", "1b", 0, 0, 0.5]], "relaxed_in": "r²SCAN", "starting_structure": "a calculated one from the Alexandria database"}, "ground_state": {"method": "r²SCAN", "program": "dft", "energy_above_hull_meV_per_atom": 22, "magnetic_order": "ferrimagnetic"}, "notes_on_the_results": {"notes": ["The plasma frequency is 3.37 eV in the ab plane and 3.23 along c, with a root mean square of 3.33.", "The resistivity times λ is 15.9 × 10⁻¹⁶ Ω m² in the ab plane and 19.3 along c, with a harmonic mean of 16.9.", "The mean plasma frequency is 2.26 eV for the majority spin and 2.44 eV for the minority spin, which add in squares. In these sums the two spins have 0.27 and 0.24 states per eV and atom, with root-mean-square velocities of 3.06 and 3.45 × 10⁵ m/s. With one relaxation time, the current's spin polarisation is 8%, in favour of the minority spin."]}, "run_times": {"this_property": ["r²SCAN single point with band energies, 5 runs (8 atoms, 864 k-points, spin-polarised): from 14 s (bands at 84 k-points) to 20 s (bands at 507 k-points) on 16 vCPUs (AMD EPYC), summing to 88 s.", "BoltzTraP2, band interpolation and Boltzmann transport, 3 runs (8 atoms, 19 bands): from 6 s (84 irreducible k-points) to 12 s (507 irreducible k-points) on 4 vCPUs (Intel Xeon), summing to 26 s.", "Together these used 25 vCPU-minutes."]}}